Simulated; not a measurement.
{"formula": "MgRhSn", "space_group": "F-43m", "property": "relaxed structure and formation energy", "method": {"name": "r²SCAN", "program": "dft", "known_error": "On alloys and other crystals with few anions or none in our tests, it missed measured formation enthalpies by 0.05 eV per atom and volumes by 1.5% on average. Its competing phases and elements may have used any of our builds. Put on one zero, their energies agreed within 0.13 meV per atom in nine of ten, but about one magnetic run in fifty ended in another state."}, "notes": ["A learned potential took the relaxation's first steps, and DFT finished it. No distortion of lower symmetry was looked for, except any that an order of spins or orbitals brings, so the crystal may be unstable against one.", "The values with spin–orbit coupling rest on a further run, with no atom moved. All the others leave it out.", "The hull is built from a list of measured and predicted phases of these elements, in the same method. Most of those were relaxed by a learned potential and then loosely by DFT, which in a few left the potential's cell as it was.", "In our tests the cohesive energies of 22 transition metals missed by 0.4 eV per atom on average, and a compound carries its elements' errors in proportion.", "The states at the Fermi level are averaged over about 0.1 eV.", "The formation energy is relative to hcp Mg, fcc Rh and grey Sn.", "r²SCAN puts grey tin, the reference for Sn, about 0.1 eV per atom too far below white tin, the metal (against the real difference in Mehl et al., arXiv:2010.07168). So a metal's formation energy can be about 0.1 eV too high for each Sn atom, as our fit to measured intermetallics also finds, with a wide scatter. That changes its energy above the hull only where elemental Sn is a competing phase."], "values": {"formation_energy_eV_per_atom": -0.471, "energy_above_hull_meV_per_atom": 46, "cohesive_energy_eV_per_atom": 3.94, "band_gap_eV": 0.0, "states_at_fermi_level_per_eV_per_atom": 0.54, "unenhanced_sommerfeld_coefficient_mJ_per_K2_per_mol_of_atoms": 1.27, "density_g_per_cm3": 6.79, "volume_Å3_per_atom": 20.04, "magnetic_order": "none", "formation_energy_with_spin_orbit_eV_per_atom": -0.467, "band_gap_with_spin_orbit_eV": 0.0, "states_at_fermi_level_with_spin_orbit_per_eV_per_atom": 0.54, "dimensions_of_bonding": 3, "is_polar": false, "nearest_neighbours_Å": {"Mg–Rh": 2.69, "Rh–Sn": 2.69}, "neighbours": {"Mg": "4 Rh at 2.69 Å and 6 Sn at 3.11 Å", "Rh": "4 Sn at 2.69 Å and 4 Mg at 2.69 Å", "Sn": "4 Rh at 2.69 Å and 6 Mg at 3.11 Å"}, "lowest_mixture_of_other_formulas": [{"formula": "MgRhSn2", "space_group": "Cmcm", "share_of_atoms": 0.333, "formation_energy_eV_per_atom": -0.402, "structure_is_by_analogy": true}, {"formula": "MgRh2Sn", "space_group": "Fm-3m", "share_of_atoms": 0.333, "formation_energy_eV_per_atom": -0.668, "structure_is_from": "the Materials Project"}, {"formula": "Mg2RhSn", "space_group": "P6_3/mmc", "share_of_atoms": 0.333, "formation_energy_eV_per_atom": -0.479, "structure_is_from": "OQMD"}], "energy_above_that_mixture_meV_per_atom": 46}, "structure": {"cell": {"a": 6.218}, "sites": [["Mg", "4a", 0, 0, 0], ["Rh", "4c", 0.25, 0.25, 0.25], ["Sn", "4b", 0.5, 0.5, 0.5]], "relaxed_in": "r²SCAN", "before_relaxation": {"source": "a calculated one from the Alexandria database", "space_group": "F-43m", "cell": {"a": 6.269}, "sites": [["Mg", "4a", 0, 0, 0], ["Rh", "4c", 0.25, 0.25, 0.25], ["Sn", "4b", 0.5, 0.5, 0.5]]}}, "notes_on_the_results": {"notes": ["Another structure of this formula, one from Alexandria in space group P4/nmm, lies 35 meV per atom below the crystal. That structure has a formation energy of −0.506 eV per atom and 19.5 Å³ per atom, and is listed with 6 atoms in its primitive cell. On its own mesh of k-points, that structure's gap is zero in r²SCAN.", "No lower state came from starting with parallel or opposed spins."]}, "run_times": {"relaxation_and_ground_state": ["The learned potential PET-MAD, first guess at the structure, which DFT may not use (3 atoms): 12 s on 4 vCPUs (Intel Xeon).", "r²SCAN single point, 7 runs: from 3 s (3 atoms, 8×8×8 k-mesh, spin-polarised, light settings) to 7 s (3 atoms, 5×5×5 k-mesh, spin-polarised) on 4 vCPUs, summing to 33 s.", "r²SCAN relaxation, 2 runs (3 atoms, 4 steps): 7 s (15×15×15 k-mesh) and 9 s (9×9×9 k-mesh) on 4 vCPUs.", "r²SCAN single point with band energies (3 atoms, 9×9×9 k-mesh, bands at 132 k-points): 5 s on 4 vCPUs (AMD EPYC).", "r²SCAN single point with density of states (3 atoms, 13×13×13 k-mesh): 13 s on 4 vCPUs (Intel Xeon).", "r²SCAN+SOC single point with density of states (3 atoms, 13×13×13 k-mesh): 9 s on 16 vCPUs (Intel Xeon).", "Together these used 7.7 vCPU-minutes."]}}